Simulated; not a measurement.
{"formula": "Na2Li2B2O5", "space_group": "Cmcm", "property": "surface energy and band edges", "of": {"face": "(1 0 0)", "termination": "Na2Li2B2O5, with Na2Li2B2O5 at 1.64 Å beneath it as cut"}, "method": {"name": "r²SCAN on a slab, with HSE06 for the band edges that are marked so", "program": "dft", "known_error": "In our tests on ten faces, ionisation energies were on average 0.4 eV off in HSE06 and 0.8 in r²SCAN, and up to 1.1 and 1.7 too low (MgO), and seven faces' affinities 0.3 and 0.4 eV off on average, and up to 0.9 and 1.2; the surface energy is untested."}, "notes": ["The band edges are the crystal's own, and leave out the face's states in the gap.", "The cut breaks 18.0 Na–O (2.38 to 2.65 Å) and 6.0 Li–O (1.96 Å) bonds per nm², for the two new faces together.", "The slab is bare and stoichiometric. A learned potential (PET-OMat) chose its cut and starting positions, from which r²SCAN relaxed it, with its middle held. A reconstruction may have been missed.", "The remaining notes are on the crystal's structure and ground state.", "The gap in r²SCAN is typically 20 to 30% too narrow, by our tests."], "caution": "Some of these results are doubtful; see the notes after them.", "values": {"surface_energy_J_per_m2": 0.67, "ionisation_energy_eV": 5.83, "electron_affinity_eV": 0.7, "ionisation_energy_hse06_eV": 6.69, "electron_affinity_hse06_eV": 0.43, "gap_at_face_eV": 3.38, "filled_surface_states_above_valence_top_eV": 0.98, "empty_surface_states_below_conduction_bottom_eV": 0.76, "tensile_surface_stress_averaged_over_directions_N_per_m": 0.2, "outer_atoms_move_out_from_slab_middle_A": {"Na": -0.23, "Li": -0.01, "O": {"least": -0.14, "greatest": 0.55}, "B": 0.13}}, "structure": {"cell": {"a": 3.275, "b": 9.978, "c": 13.365}, "sites": [["Na", "4a", 0, 0, 0], ["Na", "4c", 0, 0.1235, 0.25], ["Li", "8f", 0, 0.2899, 0.5688], ["B", "8f", 0, 0.4105, 0.1523], ["O", "4c", 0, 0.3552, 0.25], ["O", "8f", 0, 0.3179, 0.0764], ["O", "8f", 0, 0.4561, 0.6355]], "relaxed_in": "r²SCAN", "starting_structure": "a measured one from the Crystallography Open Database", "slab": {"atoms": 242, "thickness_A": 18.0, "surface_cell": {"a": 9.98, "b": 13.37, "gamma": 90.0}}}, "ground_state": {"method": "r²SCAN", "program": "dft", "energy_above_hull_meV_per_atom": 0, "magnetic_order": "none"}, "notes_on_the_results": {"notes": ["The lowest of the face's empty states lies only 1.47 eV under the vacuum level, and so may reach well outside the face."]}, "run_times": {"this_property": ["The learned potential PET-OMat, first guess at the structure, which DFT may not use (22 atoms): 11 s on 4 vCPUs (Intel Xeon).", "The learned potential PET-OMat, screening and relaxations of candidate slabs, 5 runs: from 11 s (at most 128 atoms) to 9.4 min (at most 128 atoms, 12 faces) on 16 vCPUs, summing to 22 min.", "r²SCAN relaxation in a fixed cell, 8 runs (cell with vacuum): from 26 s (44 atoms, 12 k-points, 5 steps) to 1.9 min (132 atoms, 8 k-points, 6 steps) on 16 vCPUs (Intel Xeon), summing to 7.3 min.", "r²SCAN single point, 11 runs: from 8 s (88 atoms, 3 k-points, cell with vacuum) to 91 s (242 atoms, 6 k-points, cell with vacuum) on 16 vCPUs, summing to 6.2 min.", "r²SCAN single point, 4 runs: from 10 s to 39 s (both of those: 44 atoms, 6 k-points, cell with vacuum) on 4 vCPUs, summing to 1.8 min.", "r²SCAN single point with band energies, 4 runs (cell with vacuum): from 62 s (88 atoms, 16 k-points, bands at 29 k-points) to 2.6 min (132 atoms, 8 k-points, bands at 18 k-points) on 16 vCPUs (Intel Xeon), summing to 7.9 min.", "r²SCAN single point with band energies, 2 runs (22 atoms, bands at 1 k-point): 13 s (24 k-points) and 18 s (54 k-points) on 4 vCPUs (Intel Xeon).", "HSE06 single point with band energies (22 atoms, 24 k-points, bands at 1 k-point): 10 s on 16 vCPUs (Intel Xeon).", "HSE06 single point, 4 runs (cell with vacuum): from 26 s (44 atoms, 6 k-points) to 1.7 min (88 atoms, 3 k-points) on 16 vCPUs, summing to 4.1 min.", "Together these used 13 vCPU-hours.", "These runs were for 4 cuts of its faces together."]}}